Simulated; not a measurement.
{"formula": "NbRh3", "space_group": "Pm-3m", "property": "relaxed structure and ground state", "method": {"name": "PBE", "program": "VASP 6.6.1", "in_general": "The crystal is relaxed with density functional theory in VASP, a plane-wave PAW code, using PBE, a GGA functional, with spin. DFT starts from a learned potential's guess (PET-MAD or PET-OMat) where that lies near the starting structure, and from the starting structure too where the guess goes far. A few collinear magnetic orders are tried wherever a moment survives, and the relaxation keeps the starting symmetry unless such an order lowers it. All this is at 0 K, for perfectly ordered crystals, without zero-point energy, spin–orbit coupling, a Hubbard U or long-range dispersion forces. VASP gives the energies, forces and stresses, and our own optimiser moves the atoms and the cell, with the stress corrected for the finite cutoff."}, "structure": {"cell": {"a": 3.892}, "sites": [["Nb", "1a", 0, 0, 0], ["Rh", "3c", 0, 0.5, 0.5]], "relaxed_in": "PBE", "starting_structure": "a measured one from the Crystallography Open Database", "before_relaxation": {"space_group": "Pm-3m", "cell": {"a": 3.857}, "sites": [["Nb", "1a", 0, 0, 0], ["Rh", "3c", 0, 0.5, 0.5]]}}, "values": {"volume_Å3_per_atom": 14.74, "density_g_per_cm3": 11.31, "formation_energy_eV_per_atom": -0.533, "band_gap_eV": 0.0, "magnetic_order": "none"}, "measured": ["Measured at an unlisted temperature: a = 3.857 Å (Transactions of the Metallurgical Society of AIME 230, 1250, 1964; COD 1539040). The relaxed volume is 2.8% larger."], "notes_on_the_results": {"notes": ["Relaxed NbRh₃: space group Pm-3m, 4 atoms in the primitive cell, 14.74 Å³ per atom, 11.31 g/cm³", "Neighbours: Nb has 12 Rh at 2.75 Å [cuboctahedron]. Rh has 4 Nb at 2.75 Å and 8 Rh at 2.75 Å [cuboctahedron]. The shortest Nb–Nb distance is 3.89 Å.", "Formation energy: −0.533 eV per atom, from bcc Nb (space group Im-3m) and fcc Rh (space group Fm-3m).", "Magnetism: no moments. No lower state came from starting with parallel spins.", "Band gap (PBE): none, so it is a metal. The density of states at the Fermi level, averaged over about 0.1 eV, is 0.56 per eV per atom."]}, "run_times": {"this_calculation": ["VASP, PBE single point, 3 runs (4 atoms, light settings): from 13 s (500 k-points) to 17 s (500 k-points, spin-polarised) on 16 vCPUs, summing to 45 s.", "The learned potential PET-OMat, finite-difference Hessian to precondition DFT's relaxation, 2 runs (4 atoms): 7 to 8 s each on 4 vCPUs (AMD EPYC).", "VASP, PBE relaxation, 2 runs (4 atoms, 2 steps): 29 s (500 k-points) and 29 s (2,048 k-points) on 16 vCPUs (AMD EPYC).", "VASP, PBE single point with band energies (4 atoms, 686 k-points, bands at 85 k-points): 30 s on 16 vCPUs (AMD EPYC).", "Together these used 36 vCPU-minutes."]}}